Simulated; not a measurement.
{"formula": "CdSe", "space_group": "F-43m", "property": "lattice thermal conductivity", "of": {"temperature_K": 600}, "method": {"name": "the phonons' Boltzmann equation with three-phonon, four-phonon and isotope scattering, and wave-like tunnelling between branches, on forces from r²SCAN+rVV10", "program": "The DFT code, phono3py 4.13 and FourPhonon 1.3, with our own scripts for the force constants", "known_error": "In our tests near 300 K, some in PBEsol, crystals that were too anharmonic for this method or had imaginary modes came out at 0.3 to 4 times the measured value."}, "notes": ["Wavevectors q are in the reciprocal axes of the conventional cell."], "caution": "Some of these results are doubtful; see the notes after them.", "values": {"conductivity_W_per_m_K": null}, "structure": {"cell": {"a": 6.102}, "sites": [["Cd", "4a", 0, 0, 0], ["Se", "4c", 0.25, 0.25, 0.25]], "relaxed_in": "r²SCAN+rVV10", "starting_structure": "a calculated one from the Materials Project"}, "ground_state": {"method": "r²SCAN+rVV10", "program": "dft", "energy_above_hull_meV_per_atom": 0, "magnetic_order": "none"}, "notes_on_the_results": {"notes": ["The conductivity isn't settled at 600 K, since in displacements as large as thermal motion's the cubic forces are 35.3% of the harmonic ones, and we trust this perturbation theory only up to 30%. The fitted force constants give no imaginary phonon.", "The solution itself came to 2.58 W/(m K), as a mean over directions. That and the figures below may be far off, and count as no values. In our tests, crystals that were too anharmonic mostly came out at 0.4 to 0.9 times their measured conductivities, but CuI at 4 times. The force constants were fitted to the forces in 76 randomly displaced supercells, with Born charges found by perturbation theory with r²SCAN.", "The heat capacity is 1.45 MJ/(m³ K). In displacements as large as classical thermal motion's, the cubic forces are 35% of the harmonic ones. The strongest bonds set that figure, which says little of a loosely held atom. Over all the modes, most of which carry little heat, the phonons' widths are on average 6.7% of their frequencies, and would be 3.7% without four-phonon scattering. Four-phonon collisions make 54% of the scattering of those that carry the heat.", "Half of the heat is carried by phonons below 30 cm⁻¹, and nine tenths below 70, in a spectrum that reaches 206 and whose widest gap runs from 141 to 168. Half is carried by free paths of over 55 nm, in modes that hold 0.70% of the heat capacity. Half is carried by phonons that are faster than 1.8 km/s, and half by those that live longer than 27 ps. These medians follow whichever modes still carry the heat, so more scattering can raise them.", "By frequency, in steps of 20 cm⁻¹ from zero, the shares of the heat are 32, 37, 19, 3, 2 and 5%, with 1% above 120. By branch, counted from the lowest at each wavevector, they are 23, 30, 46, 0, 0 and 0%.", "These are the 8 modes with the largest shares of the heat on this mesh of 9,261 wavevectors, each with its number of equivalent wavevectors, its frequency, speed and lifetime, and their joint share: branch 3 at q = (1/21, 1/21, 1/21), ×8, 18 cm⁻¹, 4.0 km/s, 86 ps, 6.4%; branch 3 at q = (1/7, 1/21, 1/21), ×24, 31 cm⁻¹, 3.6 km/s, 44 ps, 5.9%; branch 3 at q = (2/21, 2/21, 0), ×12, 27 cm⁻¹, 3.6 km/s, 65 ps, 4.5%; branch 3 at q = (2/21, 0, 0), ×6, 18 cm⁻¹, 3.4 km/s, 110 ps, 4.2%; branch 2 at q = (1/21, 1/21, 1/21), ×8, 6 cm⁻¹, 1.4 km/s, 300 ps, 2.8%; branch 1 at q = (1/21, 1/21, 1/21), ×8, 6 cm⁻¹, 1.4 km/s, 300 ps, 2.8%; branch 1 at q = (2/21, 0, 0), ×6, 10 cm⁻¹, 1.8 km/s, 210 ps, 2.3%; branch 2 at q = (2/21, 0, 0), ×6, 10 cm⁻¹, 1.8 km/s, 210 ps, 2.3%. The modes nearest Γ also stand for the longer waves that the mesh misses, so their shares, and those of the lowest frequencies, depend on the mesh. The four-phonon rates are sampled at random, so the lifetime and share of a mode that is scattered mostly that way can be far off.", "It would be 192% higher without four-phonon scattering, 1% higher with one isotope of each element, and 1% lower by relaxation times, which treat every collision as resisting the flow. The rise without four-phonon scattering is more than those collisions' share suggests, partly since it rests on modes with little other scattering, which are sampled coarsely. Tunnelling between modes gives 5% of it, or 0.14 W/(m K), which is left out of the shares of the heat above. Tunnelling isn't calculated again for any figure in grains, with one isotope or without four-phonon scattering. Our own correction for the longest sound waves, which phono3py's mesh samples poorly, gives 10% of the conductivity. In grains of 100 nm, whose walls scatter every phonon, it is 1.60 W/(m K), or 62% as much.", "At 600 K its phonons are strongly damped. Heat then also shifts their frequencies, which is left out, and can change the value by a third or more.", "A separate calculation of its harmonic spectrum, by frozen waves, found no imaginary mode at its own wavevectors.", "The remaining notes are on the crystal's structure and ground state.", "At its size, the gap in r²SCAN+rVV10 is typically 20 to 40% too narrow, by our tests, and can be under half the real one."]}, "run_times": {"this_property": ["Drawing of randomly displaced supercells: 1 s on 4 vCPUs (AMD EPYC).", "r²SCAN+rVV10 single point, 70 runs: from 21 s (16 atoms, 12 k-points) to 4.4 min (30 atoms, 24 k-points) on 4 vCPUs, summing to 84 min.", "r²SCAN+rVV10 single point, 2 runs (30 atoms, 3×3×3 k-mesh): 4 s each on one H100 GPU.", "r²SCAN+rVV10 single point, 8 runs: from 13 s (24 atoms, 12 k-points) to 52 s (28 atoms, 12 k-points) on 16 vCPUs, summing to 3.4 min.", "r²SCAN DFPT permittivity and Born charges with their ground state (2 atoms, 7×7×7 k-mesh, 10×10×10 k-mesh for the field's response in a reduced basis): 47 s on 4 vCPUs (AMD EPYC).", "phono3py and FourPhonon, phonon Boltzmann transport with three-phonon scattering and randomly sampled four-phonon processes, after a fit of force constants to given forces (2 atoms, 9,261 three-phonon q-points): 94 s on 16 vCPUs (AMD EPYC).", "Together these used 6.9 vCPU-hours and 9 s of an H100."]}}